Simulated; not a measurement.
{"film": "amorphous Ga–Zn oxide (Ga:Zn = 5:1)", "defect": "one H in an oxygen vacancy", "method": "Plane-wave PAW DFT in VASP 6.6.1, with the potentials In_d, Ga_d_GW, Zn, O and H, at 450 eV, in a periodic amorphous cell of about 72 metal atoms, made self-consistent at the one k-point (¼, ¼, ¼). Each run begins with a rough one in PBEsol, which in a charged cell gives a BRMIX warning, as it starts from neutral atoms. Every run is a single point at a structure that r²SCAN relaxed in our DFT code, in a cell that a learned potential had quenched. A defect's structure is a minimum from a search about one site. It needn't be the lowest there, nor its charge the stable one. The cell has one defect for about 100 O, and a uniform background cancels any charge. Its O are matched to the perfect film's by the least movement, which also names any vacant site, and a distance from the defect is from the nearest of that site and its H. r²SCAN and LAK are meta-GGAs, and HSE06 is a screened hybrid. A quadrupole coupling, as NMR sees it, is C_Q = eQV_zz/h, where V_zz is the largest principal value in size of the electric field gradient at the nucleus, with the atoms at rest and no spin. η is that tensor's asymmetry, from 0 to 1, and near 1 the sign of C_Q means little. Q is 2.85783 for ²H, −25.58 for ¹⁷O, 772 for ¹¹⁵In, 107 for ⁷¹Ga and 122 for ⁶⁷Zn, in mb (Pyykkö, Mol. Phys. 116, 1328, 2018), the last good to 8%. The cores are frozen, so their polarisation is left out. The atoms described are any H, any hydroxyl's O, the nearest metal to any H on metal and, where electrons are trapped, the nearby metal or pair of metals whose spheres gain most s electrons in r²SCAN. Beside an H, those must also match the metals that hold the electrons in our DFT code. If that leaves no O or no metal, the most changed one is added, which is that within 4 Å whose 1s level the defect moves most, up or down. In, Ga and Zn count as bonded to O within 2.65, 2.35 and 2.5 Å, and to H within 2.45, 2.2 and 2.25, and H to O within 1.3.", "film's_making": "The film is modelled by 8 cubic, periodic and stoichiometric cells of 174 atoms, with no surface and no hydrogen of their own. A learned potential cooled each from a melt, at 10 K/ps from 1,900 to 700 K, at no pressure. r²SCAN relaxed the cells to zero pressure, though a cube keeps a shear stress of about 1 GPa, and aged them: it put a vacancy (neutral, and +2) or a proton at each O, or a hydride beside each metal atom, relaxed, undid that and relaxed again, and kept any form that was over 0.04 eV lower with no O–O or metal–metal bond. A wider search can still find lower ones. A sputtered or ALD film isn't made so, and its structure may differ.", "known_errors": "Against PySCF's r²SCAN with all electrons in 11 small molecules, the gradients at In, Ga and Zn were on average 10 to 12% too small with the usual potentials, and 2 to 4% with semicore ones, which free the next s and p shells. With either they were about 4% too small at O, and 3% too large at H. In four cells of amorphous InGaZnO₄, semicore potentials raised In's by 10%, Ga's by 9% and Zn's by 4%. No value here is corrected for that. In five defects' cells with the usual potentials, a cutoff of 600 eV or four k-points moved an element's in r²SCAN by under 1% on average. No larger cell was tried, and no second code has repeated a film.", "lab_check": "Against seven measured couplings of Zn, Ga and O in crystalline oxides and hydroxides, r²SCAN's median miss was 20%, which misses our bar of 15%, LAK's 20% and HSE06's 18%. r²SCAN's were 20 to 26% too small at three Ga, 43% at the one Zn, and up to 17% too large at three O. With semicore potentials, which we tried afterwards, its median miss was 18%. We found none at In or H, or in a film.", "series": "Quadrupole couplings: single H atoms in oxygen vacancies in amorphous Ga–Zn oxide (Ga:Zn = 5:1)", "cell": {"name": "cell 1, site 154, from a later search", "atoms_with_no_defect": "Ga60 Zn12 O102", "side_Å": 12.77, "film's_density_g/cm³": 5.2}, "charge": "−1", "hydrogen_is": "H on metal", "metals_about_the_vacant_site_in_the_perfect_film": "Ga2Zn", "atoms_within_4_Å_of_the_defect_or_described_below,_by_their_numbers_in_this_cell,_xyz_in_Å": "the vacant site: -1.15 -1.46 -0.66; H 173: 0.00 0.00 0.00; Ga 53: -0.98 -2.57 -1.46; Zn 70: -1.12 0.91 0.83; Ga 59: 1.53 0.37 0.84; Ga 50: -1.76 -2.05 0.90; O 152: 1.76 1.38 -0.78; O 138: 0.56 1.77 1.77; O 75: 1.27 -1.21 1.88; O 130: 0.58 -2.22 -2.43; O 105: -2.72 -2.62 -2.49; O 74: -1.40 -0.63 2.22; O 169: -0.91 -4.47 -0.96; O 117: -2.83 1.24 0.11; O 137: -4.26 -1.11 -0.59; O 123: -0.95 -3.50 1.76; O 148: 2.85 -1.20 -0.89; Ga 31: -4.02 -2.82 -1.24; O 125: -3.31 -3.77 0.17; Ga 19: -3.75 0.53 -1.29; O 163: 1.57 -3.50 -0.11; Ga 5: 0.07 -0.98 3.36; Ga 37: 2.89 0.51 -1.93; O 72: -3.48 -1.95 1.97; Ga 1: 0.23 -4.50 0.75; O 81: 3.41 0.51 1.22; Ga 44: 1.44 2.85 -1.87; O 96: -3.02 0.73 -3.06; Ga 45: 2.27 -2.67 1.46; O 109: -0.25 0.58 -3.78; Ga 11: 2.29 -2.83 -1.67; Zn 68: 1.61 3.33 1.20", "about_this_form": ["Its H is bonded as at charge +1, and metals nearby trap the two further electrons. Except in Ga-rich films with no In, such forms nearly always lie over their site's form at +1 in HSE06, even with the Fermi level at the conduction edge."], "nuclei": [{"nucleus": "²H of atom 173", "is": "an H on metal", "neighbours_(and_how_many_O_each_metal_has)": "Zn at 1.67 Å (3 O), Ga at 1.78 Å (4 O); nearest O at 2.37 and 2.56 Å", "C_Q_MHz": {"r²SCAN": 0.041, "LAK": 0.042, "HSE06": 0.043}, "η": {"r²SCAN": 0.98, "LAK": 0.97, "HSE06": 0.98}}, {"nucleus": "¹⁷O of atom 152", "is": "the most changed O within 4 Å", "neighbours_(and_how_many_O_each_metal_has)": "Ga at 1.83 Å (5 O), Ga at 1.86 Å (4 O), Ga at 1.92 Å (4 O)", "from_the_defect_Å": 2.37, "in_the_perfect_film": "Ga at 1.96 Å (4 O), Ga at 1.97 Å (5 O), Ga at 1.98 Å (4 O), Zn at 2.15 Å (4 O)", "moved_from_there_Å": 0.63, "in_the_perfect_film_in_r²SCAN": {"C_Q_MHz": 2.4, "η": 0.72}, "C_Q_MHz": {"r²SCAN": 5.33, "LAK": 4.96, "HSE06": 5.55}, "η": {"r²SCAN": 0.29, "LAK": 0.3, "HSE06": 0.28}}, {"nucleus": "⁶⁷Zn of atom 70", "is": "the nearest metal to an H on metal", "neighbours": "O at 1.89, 2.09 and 2.11 Å; H at 1.67 Å; nearest metal Ga at 2.70 Å", "from_the_defect_Å": 1.67, "in_the_perfect_film": "O at 2.01, 2.02, 2.12 and 2.15 Å; nearest metal Ga at 3.05 Å", "moved_from_there_Å": 2.3, "in_the_perfect_film_in_r²SCAN": {"C_Q_MHz": 15.5, "η": 1.0}, "C_Q_MHz": {"r²SCAN": -26.5, "LAK": -26.8, "HSE06": -27.8}, "η": {"r²SCAN": 0.24, "LAK": 0.24, "HSE06": 0.24}}, {"nucleus": "⁷¹Ga of atom 53", "is": "a metal with a share of the trapped electrons", "neighbours": "O at 1.87, 1.97 and 2.02 Å; nearest metal Ga at 2.54 Å", "from_the_defect_Å": 1.38, "in_the_perfect_film": "O at 1.87, 1.88, 1.90, 1.95 and 2.16 Å; nearest metal Ga at 3.01 Å", "moved_from_there_Å": 0.52, "s_electrons_gained_in_r²SCAN": 0.12, "in_the_perfect_film_in_r²SCAN": {"C_Q_MHz": 15.7, "η": 0.46}, "C_Q_MHz": {"r²SCAN": -25.1, "LAK": -26.2, "HSE06": -26.3}, "η": {"r²SCAN": 0.64, "LAK": 0.63, "HSE06": 0.62}}, {"nucleus": "⁷¹Ga of atom 50", "is": "a metal with a share of the trapped electrons", "neighbours": "O at 1.87, 1.97 and 2.02 Å; nearest metal Ga at 2.54 Å", "from_the_defect_Å": 1.78, "in_the_perfect_film": "O at 1.85, 1.86, 1.88 and 1.97 Å; nearest metal Ga at 2.98 Å", "moved_from_there_Å": 0.23, "s_electrons_gained_in_r²SCAN": 0.12, "in_the_perfect_film_in_r²SCAN": {"C_Q_MHz": -16.5, "η": 0.92}, "C_Q_MHz": {"r²SCAN": -23.9, "LAK": -25.6, "HSE06": -24.9}, "η": {"r²SCAN": 0.9, "LAK": 0.85, "HSE06": 0.89}}], "other_atoms_within_4_Å": {"columns": "the atom (and its neighbours), its distance from the defect in Å, C_Q in MHz in the perfect film in r²SCAN, the same here in r²SCAN, LAK and HSE06, and η here in r²SCAN", "rows": ["Ga 59 (4 O and 1 H, was 4 O) 1.78 17.1 21.2 21.4 21.8 0.12", "O 138 (Ga2Zn2, was Ga2Zn) 2.56 -4.79 2.75 2.60 2.85 0.83", "O 75 (Ga3) 2.57 6.08 6.44 6.05 6.62 0.07", "O 130 (Ga3) 2.59 3.74 5.09 4.83 5.18 0.92", "O 105 (Ga3) 2.67 5.59 5.78 5.38 5.98 0.39", "O 74 (Ga3Zn, was Ga3) 2.70 3.40 -2.18 -2.06 -2.26 0.30", "O 169 (Ga4) 3.04 2.70 2.39 2.32 2.43 0.49", "O 117 (GaZn2) 3.09 6.26 5.24 4.90 5.41 0.80", "O 137 (Ga3) 3.12 6.66 6.40 6.07 6.56 0.46", "O 123 (Ga2Zn) 3.18 6.09 5.75 5.45 5.88 0.29", "O 148 (Ga3) 3.22 3.60 -3.41 -3.26 -3.54 0.81", "Ga 31 (4 O) 3.23 -7.9 7.9 7.9 8.2 0.65", "O 125 (Ga3) 3.27 3.72 4.43 4.27 4.56 0.58", "Ga 19 (4 O) 3.33 26.4 -17.3 -17.2 -18.0 0.98", "O 163 (Ga3) 3.45 5.42 5.22 4.92 5.40 0.35", "Ga 5 (5 O, was 4 O) 3.50 19.1 12.8 13.0 13.2 0.23", "Ga 37 (5 O) 3.52 -6.9 -13.9 -14.0 -14.5 0.71", "O 72 (Ga4) 3.54 -1.03 -2.08 -1.99 -2.18 0.11", "Ga 1 (5 O) 3.63 13.5 14.0 14.4 14.5 0.73", "O 81 (Ga2Zn) 3.66 5.78 6.18 5.80 6.32 0.35", "Ga 44 (4 O) 3.70 26.9 24.9 24.9 26.0 0.46", "O 96 (Ga3) 3.75 5.52 6.59 6.20 6.79 0.53", "Ga 45 (4 O) 3.80 -16.6 19.2 19.3 19.8 0.57", "O 109 (Ga3, was Ga2Zn) 3.83 5.68 5.01 4.76 5.13 0.91", "Ga 11 (5 O) 3.84 -9.9 -10.7 -10.8 -11.1 0.19", "Zn 68 (4 O) 3.89 27.2 39.8 40.3 40.1 0.38"]}, "run_times": ["r²SCAN ground state, with core levels and field gradients, in VASP, 2 runs (174 atoms): 551 to 603 s each on 16 vCPUs (Intel Xeon).", "LAK ground state, with core levels and field gradients, in VASP (174 atoms): 545 s on 16 vCPUs (AMD EPYC).", "HSE06 ground state, with core levels and field gradients, in VASP (174 atoms): 2,648 s on 16 vCPUs (AMD EPYC)."]}